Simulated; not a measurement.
{"formula": "KAgPuBr6", "space_group": "P-31c", "property": "band gap", "method": {"name": "HSE06, without phonons or spin–orbit coupling", "program": "dft", "known_error": "We have no test on such magnets, and in our tests on four magnetic dioxides of actinides HSE06 missed the measured gap by 0.3 eV on average."}, "notes": ["HSE06 with spin–orbit coupling isn't set up here for magnets.", "Spin–orbit coupling, which is left out, splits a partly filled f shell, and may change this gap markedly.", "The remaining notes are on the crystal's structure and ground state.", "A partly filled 5f shell has several states in r²SCAN, and a calculation can end in one that is up to 0.1 eV per atom above the lowest, with another gap and another ranking of the magnetic orders.", "r²SCAN puts the filled 5f levels of plutonium too high and the empty ones too low, so the real gap may be much wider than r²SCAN's, as it was by 1.5 to 2 eV in our tests of three dioxides.", "The ground state's two gaps alone don't show whether spin–orbit coupling has inverted the bands.", "r²SCAN+rVV10 can choose the wrong magnetic order, or give one to a crystal that really has none."], "caution": "The crystal's structure or ground state is in some doubt; see the notes after the results.", "structure": {"cell": {"a": 7.201, "c": 13.796}, "sites": [["K", "2b", 0, 0, 0], ["Ag", "2c", "1/3", "2/3", 0.25], ["Pu", "2d", "2/3", "1/3", 0.25], ["Br", "12i", 0.0088, 0.369, 0.6326]], "relaxed_in": "r²SCAN+rVV10", "starting_structure": "a calculated one from the Alexandria database"}, "values": {"band_gap_eV": 1.41, "gap_type": "indirect", "valence_top_at": "A", "conduction_bottom_at": "M", "least_direct_gap_eV": 1.48, "least_direct_gap_at": "A", "band_gap_with_spin_orbit_eV": null}, "ground_state": {"method": "r²SCAN+rVV10", "program": "dft", "energy_above_hull_meV_per_atom": 32, "band_gap_eV": 0.41, "band_gap_with_spin_orbit_eV": 0.65, "magnetic_order": "antiferromagnetic", "kind_of_order_is_decided_in_this_method": false}, "notes_on_the_results": {"notes": ["The remaining notes are on the crystal's structure and ground state.", "The ground state's moments on plutonium are the spins alone, without the orbital moments that spin–orbit coupling brings. The real moments on plutonium, and their order, may be quite different, or they may vanish.", "The magnetic order is undecided, since the lowest states are too close to rank with confidence.", "A distortion to a lower symmetry strains the crystal by up to 1.1% and shifts atoms by up to 0.05 Å, which is averaged out in the structure that is given."]}, "run_times": {"this_property": ["HSE06 single point with band energies, 2 runs (18 atoms, 12 k-points, bands at 7 k-points, spin-polarised): 17 to 29 min each on 32 vCPUs (Intel Xeon).", "PBEsol+U single point, 2 runs (18 atoms, 4 k-points, spin-polarised): 31 to 59 s each on 4 vCPUs (Intel Xeon).", "PBEsol+U single point (18 atoms, 4 k-points, spin-polarised): 75 s on 16 vCPUs (AMD EPYC).", "PBEsol+U search for the lowest filling of the orbitals (18 atoms, 4 k-points, spin-polarised, light settings): 4.1 min on 4 vCPUs (Intel Xeon).", "Together these used 25 vCPU-hours."]}}